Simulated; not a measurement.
{"formula": "Pd4Cu7Ag", "space_group": "P-1", "property": "electric field gradients and quadrupole couplings", "method": {"name": "r²SCAN", "program": "our DFT code", "known_error": "In our tests on 74 crystals, 83 quadrupole couplings of various elements lay typically 10% from the measured ones, and within 25% four times in five, though small ones can be far off."}, "notes": ["The gradients are for atoms at rest. Vzz is the tensor's principal value of largest size. A coupling is the size of eQVzz/h, for the isotope's tabulated quadrupole moment Q (Stone, IAEA, INDC(NDS)-0833, 2021). A site's number counts its element's sites in the structure's order."], "caution": "Some of these results are doubtful; see the notes after them.", "values": {"sites": {"Pd1": {"Vzz_1e21_V_per_m2": 1.37, "asymmetry": 0.55, "isotope": "105Pd", "quadrupole_coupling_size_MHz": 21.9, "highest_NQR_line_MHz": 6.23}, "Pd2": {"Vzz_1e21_V_per_m2": -1.02, "asymmetry": 0.71, "isotope": "105Pd", "quadrupole_coupling_size_MHz": 16.3, "highest_NQR_line_MHz": 4.53}, "Cu1": {"Vzz_1e21_V_per_m2": -1.71, "asymmetry": 0.66, "Vzz_axis": "at 84° to its shortest bond (to Cu)", "isotope": "63Cu", "quadrupole_coupling_size_MHz": 9.1, "highest_NQR_line_MHz": 4.87}, "Cu2": {"Vzz_1e21_V_per_m2": -1.11, "asymmetry": 0.84, "Vzz_axis": "at 44° to its shortest bond (to Cu)", "isotope": "63Cu", "quadrupole_coupling_size_MHz": 5.92, "highest_NQR_line_MHz": 3.29}, "Cu3": {"Vzz_1e21_V_per_m2": -1.18, "asymmetry": 0.16, "Vzz_axis": "at 30° to its shortest bond (to Pd)", "isotope": "63Cu", "quadrupole_coupling_size_MHz": 6.3, "highest_NQR_line_MHz": 3.16}, "Cu4": {"Vzz_1e21_V_per_m2": 1.56, "asymmetry": 0.54, "Vzz_axis": "at 42° to its shortest bond (to Cu)", "isotope": "63Cu", "quadrupole_coupling_size_MHz": 8.29, "highest_NQR_line_MHz": 4.34}, "Ag": {"Vzz_1e21_V_per_m2": -4.1, "asymmetry": 0.75}}}, "structure": {"cell": {"a": 5.248, "b": 5.761, "c": 5.985, "alpha": 73.65, "beta": 78.3, "gamma": 66.23}, "sites": [["Pd", "2i", 0.0872, 0.1819, 0.3318], ["Pd", "2i", 0.329, 0.6498, 0.3283], ["Cu", "1a", 0, 0, 0], ["Cu", "2i", 0.1727, 0.3265, 0.6748], ["Cu", "2i", 0.2447, 0.5133, 0.9905], ["Cu", "2i", 0.4053, 0.8404, 0.6596], ["Ag", "1d", 0.5, 0, 0]], "relaxed_in": "r²SCAN", "starting_structure": "a calculated one from the Alexandria database"}, "ground_state": {"method": "r²SCAN", "program": "our DFT code", "energy_above_hull_meV_per_atom": 44, "magnetic_order": "none"}, "notes_on_the_results": {"notes": ["At Cu2, a coarser mesh of k-points changes the gradient by 6%.", "At Cu3, a coarser mesh of k-points changes the gradient by 6%.", "By Löwdin's projections, Cu1's d orbitals hold 9.81 electrons, and dxy + dx²−y² − (dxz + dyz)/2 − dz² is +0.01, with z along the axis of Vzz; Cu3's d orbitals hold 9.80 electrons, and dxy + dx²−y² − (dxz + dyz)/2 − dz² is +0.01, with z along the axis of Vzz; Cu4's d orbitals hold 9.80 electrons, and dxy + dx²−y² − (dxz + dyz)/2 − dz² is 0.00, with z along the axis of Vzz. These counts move charge from anions to cations, so they compare only between sites with like neighbours, and to about 0.03 electron. A positive imbalance makes Vzz more positive, but uneven p orbitals, which aren't counted, often outweigh it.", "The gradient at Pd1 and Pd2 is what is left of large parts that cancel. In our repeats of gradients over 0.3 × 10²¹ V/m² that passed our other checks, our DFT code's and VASP's sizes differed by over a quarter at 3 of 36 sites of Pd and 12 of 55 of Pt.", "At Pd1, Pd2 and Ag, a coarser mesh of k-points may change the gradient by up to a quarter, or by 0.04 × 10²¹ V/m² where it is small.", "Where the asymmetry is near 1, Vzz's sign and axis say little."]}, "run_times": {"this_property": ["Our DFT code, r²SCAN single point with electric field gradients, 2 runs (12 atoms): 77 s (616 k-points) and 2.2 min (1,296 k-points) on 16 vCPUs (Intel Xeon).", "Our DFT code, r²SCAN single point (12 atoms, 616 k-points): 43 s on 16 vCPUs (AMD EPYC).", "Together these used 67 vCPU-minutes."]}}